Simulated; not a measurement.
{"formula": "Fe6NiGe", "space_group": "C2/m", "property": "plasma frequency and Fermi velocity", "method": {"name": "r²SCAN", "program": "The DFT code and BoltzTraP2 26.3.1", "known_error": "In our tests on 28 metals, its plasma frequencies missed the measured ones by 13% in the median and were mostly too high, most of all in the magnets Fe and FeSn, at 1.7 and 2.6 times the measured."}, "notes": ["BoltzTraP2 interpolated the bands from 1524 irreducible k-points. The sums over the Fermi surface are at 300 K, without spin–orbit coupling. The plasma frequency is Drude's, unscreened. All electrons are taken to have one mean free path λ, which isn't calculated. Correlations that make electrons heavier are left out.", "These are the figures of the magnetic order that is given, and can change much with that order.", "The remaining notes are on the crystal's structure and ground state.", "r²SCAN puts the magnetic metals Cr, Fe and Co too low in energy beside many of their compounds, so one that has been made can seem unstable, most of all where that element is among its competing phases.", "r²SCAN can give a metal moments that are too large, or that the real one lacks, and can choose the wrong order."], "caution": "The crystal's structure or ground state is in some doubt; see the notes after the results.", "structure": {"cell": {"a": 7.172, "b": 3.968, "c": 7.224, "beta": 112.27}, "sites": [["Fe", "4i", 0.1237, 0, 0.3685], ["Fe", "4i", 0.2468, 0, 0.7457], ["Fe", "4i", 0.3745, 0, 0.1194], ["Ni", "2a", 0, 0, 0], ["Ge", "2d", 0, 0.5, 0.5]], "relaxed_in": "r²SCAN", "starting_structure": "a calculated one from the Alexandria database"}, "values": {"plasma_frequency_eV": 5.32, "rms_fermi_velocity_1e5_m_per_s": 4.26, "resistivity_times_mean_free_path_1e-16_ohm_m2": 10.7, "lowest_plasma_frequency_eV": 4.87, "highest_plasma_frequency_eV": 5.61, "resistivity_times_mean_free_path_along_best_axis_1e-16_ohm_m2": 9.36, "resistivity_times_mean_free_path_along_worst_axis_1e-16_ohm_m2": 12.6, "spin_polarisation_of_current_percent": 82}, "ground_state": {"method": "r²SCAN", "program": "dft", "energy_above_hull_meV_per_atom": 68, "magnetic_order": "ferromagnetic"}, "notes_on_the_results": {"notes": ["The plasma frequency is 5.61 eV along b, 5.45 at 11° from the normal to the bc plane and 4.87 at 11° from c, with a root mean square of 5.32.", "The resistivity times λ is 9.36 × 10⁻¹⁶ Ω m² along b, 10.6 at 8° from the normal to the bc plane and 12.6 at 8° from c, with a harmonic mean of 10.7.", "The mean plasma frequency is 5.08 eV for the majority spin and 1.59 eV for the minority spin, which add in squares. In these sums the two spins have 0.16 and 0.55 states per eV and atom, with root-mean-square velocities of 8.47 and 1.45 × 10⁵ m/s. With one relaxation time, the current's spin polarisation is 82%, in favour of the majority spin.", "The remaining notes are on the crystal's structure and ground state.", "Started from a learned potential's guess instead, DFT relaxes the crystal into another form, with space group C2/m and 11.87 Å³ per atom, which is 19 meV per atom lower, and which the energy above the hull doesn't count."]}, "run_times": {"this_property": ["r²SCAN single point with band energies, 9 runs (8 atoms, 980 k-points, spin-polarised): from 18 s (bands at 216 k-points) to 61 s (bands at 320 k-points) on 16 vCPUs, summing to 6.2 min.", "BoltzTraP2, band interpolation and Boltzmann transport, 3 runs (8 atoms, 12 bands): from 22 s (216 irreducible k-points) to 40 s (1,524 irreducible k-points) on 4 vCPUs (AMD EPYC), summing to 84 s.", "Together these used 1.8 vCPU-hours."]}}